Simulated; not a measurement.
{"formula": "ErH3", "space_group": "P-3c1", "property": "band gap", "method": {"name": "HSE06, without phonons or spin–orbit coupling", "program": "our DFT code", "known_error": "In our tests on six semiconductors with 4f electrons in the core, HSE06's gap was narrower than the measured one, mostly an edge of absorption, by 0.35 eV on average and by up to 0.6."}, "notes": ["Real 4f levels can lie within the gap, and absorb light below it.", "The remaining notes are on the crystal's structure and ground state.", "Er is calculated as trivalent, with its 4f electrons held in the core, so their moment and levels are left out. Its PAW file is pslibrary's, regenerated with an added f projector that was set by agreement with VASP."], "caution": "The crystal's structure or ground state is in some doubt; see the notes after the results.", "structure": {"cell": {"a": 6.219, "c": 6.497}, "sites": [["Er", "6f", 0.3375, 0, 0.25], ["H", "2a", 0, 0, 0.25], ["H", "4d", "1/3", "2/3", 0.1876], ["H", "12g", 0.0321, 0.3529, 0.9095]], "relaxed_in": "r²SCAN", "starting_structure": "a calculated one from the Materials Project"}, "values": {"band_gap_eV": 0.15, "gap_type": "direct", "valence_top_at": "Γ", "conduction_bottom_at": "Γ", "least_direct_gap_eV": 0.15}, "ground_state": {"method": "r²SCAN", "program": "our DFT code", "energy_above_hull_meV_per_atom": 0, "band_gap_eV": 0.0, "magnetic_order_without_4f_moments": "none"}, "notes_on_the_results": {"notes": ["The remaining notes are on the crystal's structure and ground state.", "The ground state's bands, in r²SCAN, touch or overlap only slightly, and that functional can close a real gap."]}, "run_times": {"this_property": ["Our DFT code, HSE06 single point with band energies, 3 runs (24 atoms, 5×5×5 k-mesh): from 1.8 min (bands at 1 k-point) to 3.6 min (bands at 4 k-points) on 16 vCPUs (AMD EPYC), summing to 8.8 min."]}}